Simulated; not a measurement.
{"formula": "Y2MgCo2", "space_group": "Immm", "property": "Bader charges", "method": {"name": "r²SCAN, with Bader's analysis of the density", "program": "our DFT code", "known_error": "In our tests on over 100 crystals, our DFT code's and VASP's mean charges of an element differed by 0.01 e in the median, and by about 0.3 e at most, in perchlorates, where our DFT code's match a calculation with all the electrons."}, "notes": ["A Bader charge is not an oxidation state: in a salt it's usually smaller, and in an alloy it also counts how the atoms share the space.", "Our own script averages the atoms' charges, and gives any maximum of the density on a bond between two like atoms of a non-metal or metalloid to those atoms.", "Electrons between the atoms, as in an electride, count as an atom's unless the density has a maximum there.", "The remaining notes are on the crystal's structure and ground state.", "r²SCAN puts the magnetic metals Cr, Fe and Co too low in energy beside many of their compounds, so one that has been made can seem unstable, most of all where that element is among its competing phases.", "r²SCAN can give a metal moments that are too large, or that the real one lacks, and can choose the wrong order."], "caution": "The crystal's structure or ground state is in some doubt; see the notes after the results.", "values": {"mean_charges_e": {"Y": 1.42, "Mg": 1.24, "Co": -2.04}, "mean_basin_volumes_Å3": {"Y": 17.6, "Mg": 8.9, "Co": 28.5}}, "structure": {"cell": {"a": 4.242, "b": 5.686, "c": 8.379}, "sites": [["Y", "4i", 0, 0, 0.2942], ["Mg", "2b", 0, 0.5, 0.5], ["Co", "4g", 0, 0.3048, 0]], "relaxed_in": "r²SCAN", "starting_structure": "a calculated one from the Open Quantum Materials Database"}, "ground_state": {"method": "r²SCAN", "program": "our DFT code", "energy_above_hull_meV_per_atom": 66, "magnetic_order": "antiferromagnetic"}, "notes_on_the_results": {"notes": ["The remaining notes are on the crystal's structure and ground state.", "Another structure of this formula, one built by analogy with a form of Y₂Co₂Cd, in space group Cmmm, lies 62 meV per atom below the crystal.", "In its magnetic order, a distortion strains the crystal by up to 0.8%, which is averaged out in the structure that is given."]}, "run_times": {"this_property": ["Our DFT code, r²SCAN single point with Bader charges (10 atoms, 432 k-points, spin-polarised): 32 s on 16 vCPUs (AMD EPYC)."]}}